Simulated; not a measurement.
{"formula": "Ag2NiF8", "space_group": "P2_1/c", "property": "magnetic ground state among collinear orders", "method": {"name": "r²SCAN+U (U = 2.4 eV on Ni)", "program": "dft", "known_error": "On oxides and halides with a U in our tests, it told rightly whether a magnet has a net moment or is an antiferromagnet in 158 of 184, missed measured ordered moments by 0.3 μB on average, and gave an order to 10 of 11 that really have none. Its competing phases and elements may have used any of our builds. Put on one zero, their energies agreed within 0.13 meV per atom in nine of ten, but about one magnetic run in fifty ended in another state."}, "notes": ["The moments are spins alone, and a site's is that within a sphere whose radius is about 0.4 of its atom's shortest bond.", "In our tests on five chlorides and bromides, the gap in r²SCAN with a U was up to 1.5 eV too narrow. We have tested no fluoride, whose gap may be several eV too narrow."], "caution": "Some of these results are doubtful; see the notes after them.", "values": {"magnetic_order": "antiferromagnetic", "kind_of_order_is_decided_in_this_method": true, "net_moment_μB_per_formula_unit": 0.0, "site_moments_μB": {"Ni": [1.71, -1.71]}, "list_of_orders": [{"order": "spins opposed in none of the Ni–Ni pairs at 5.16 Å, all at 5.45 Å and none at 6.02 Å", "energy_meV_per_magnetic_atom": -3.9}, {"order": "the ground state's order (spins opposed in none of the Ni–Ni pairs at 5.16 Å, none at 5.45 Å and all at 6.02 Å)", "energy_meV_per_magnetic_atom": -3.8}, {"order": "spins opposed in all of the Ni–Ni pairs at 5.16 Å, none at 5.45 Å and half at 6.02 Å", "energy_meV_per_magnetic_atom": -2.1}, {"order": "spins opposed in all of the Ni–Ni pairs at 5.16 Å, all at 5.45 Å and half at 6.02 Å", "energy_meV_per_magnetic_atom": -2.1}, {"order": "parallel spins", "energy_meV_per_magnetic_atom": 0}]}, "structure": {"cell": {"a": 5.448, "b": 5.162, "c": 10.871, "beta": 108.79}, "sites": [["Ag", "4e", 0.3591, 0.2249, 0.3259], ["Ni", "2a", 0, 0, 0], ["F", "4e", 0.0551, 0.1387, 0.1788], ["F", "4e", 0.1555, 0.1986, 0.4436], ["F", "4e", 0.3332, 0.6902, 0.5295], ["F", "4e", 0.4396, 0.7341, 0.2886]], "relaxed_in": "r²SCAN+U (U = 2.4 eV on Ni)", "starting_structure": "a guess, made by putting other elements into another crystal's structure, and relaxing or resizing it with learned potentials"}, "ground_state": {"method": "r²SCAN+U", "program": "dft", "energy_above_hull_meV_per_atom": 0}, "notes_on_the_results": {"notes": ["By their coarse meshes of k-points, the list's energies can be several meV off.", "Spins are parallel out to 5.45 Å, and opposed in all of the Ni–Ni pairs at 6.02 Å and in all at 6.84 Å. The spins form alternating (001) layers, 5.1 Å apart.", "This is the lowest state found from nine collinear starts. The list's distances and energies, per Ni, are from rougher runs with fewer k-points, on the structure relaxed from parallel spins. With the full k-points, and relaxed only where that promised a gain, this state lies 3.8 meV per Ni below parallel spins. Relaxing this order promised next to no gain, so its structure is the one to which the parallel start relaxed. The order that is lowest in the list has no final run to set against this one, so the pattern of the opposed spins is in doubt. The list leaves out further states, from −1.9 up."]}}